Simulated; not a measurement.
{"formula": "Ca6La2Mn7CrO24", "space_group": "P-1", "property": "Bader charges", "method": {"name": "r²SCAN+U (U = 1.7 eV on Mn and 1 eV on Cr), with Bader's analysis of the density", "program": "our DFT code", "known_error": "In our tests on over 100 crystals, our DFT code's and VASP's mean charges of an element differed by 0.01 e in the median, and by about 0.3 e at most, in perchlorates, where our DFT code's match a calculation with all the electrons."}, "notes": ["Sites are numbered by element in the order of the structure's list, and are given only where an element's atoms differ by 0.05 e or more.", "A Bader charge is not an oxidation state: in a salt it's usually smaller, and in an alloy it also counts how the atoms share the space.", "Our own script averages the atoms' charges, and gives any maximum of the density on a bond between two like atoms of a non-metal or metalloid to those atoms.", "Electrons between the atoms, as in an electride, count as an atom's unless the density has a maximum there.", "The remaining notes are on the crystal's structure and ground state.", "r²SCAN+U can choose the wrong magnetic order, or give one to a crystal that really has none."], "caution": "The crystal's structure or ground state is in some doubt; see the notes after the results.", "values": {"mean_charges_e": {"Ca": 1.61, "La": 2.15, "Mn": 1.98, "Cr": 1.88, "O": -1.24}, "charges_of_unlike_sites_e": {"O1": -1.23, "O2": -1.23, "O3": -1.22, "O4": -1.22, "O5": -1.27, "O6": -1.23, "O7": -1.24, "O8": -1.23, "O9": -1.26, "O10": -1.27, "O11": -1.23, "O12": -1.23}, "mean_basin_volumes_Å3": {"Ca": 11.2, "La": 16.1, "Mn": 6.6, "Cr": 7.4, "O": 11.6}}, "structure": {"cell": {"a": 7.573, "b": 7.543, "c": 7.548, "alpha": 89.87, "beta": 89.98, "gamma": 89.92}, "sites": [["Ca", "2i", 0.2506, 0.7566, 0.2572], ["Ca", "2i", 0.2516, 0.7633, 0.7638], ["Ca", "2i", 0.2525, 0.2684, 0.7685], ["La", "2i", 0.2507, 0.2529, 0.2671], ["Mn", "1a", 0, 0, 0], ["Mn", "1b", 0, 0, 0.5], ["Mn", "1c", 0, 0.5, 0], ["Mn", "1d", 0.5, 0, 0], ["Mn", "1e", 0.5, 0.5, 0], ["Mn", "1f", 0.5, 0, 0.5], ["Mn", "1g", 0, 0.5, 0.5], ["Cr", "1h", 0.5, 0.5, 0.5], ["O", "2i", 0.0021, 0.0403, 0.2504], ["O", "2i", 0.0308, 0.7494, 0.0379], ["O", "2i", 0.035, 0.5396, 0.7503], ["O", "2i", 0.0433, 0.249, 0.5368], ["O", "2i", 0.2432, 0.5297, 0.4609], ["O", "2i", 0.2493, 0.4659, 0.0279], ["O", "2i", 0.2502, 0.0353, 0.993], ["O", "2i", 0.2493, 0.956, 0.4944], ["O", "2i", 0.4589, 0.2433, 0.5347], ["O", "2i", 0.4679, 0.5365, 0.7564], ["O", "2i", 0.4689, 0.7506, 0.0383], ["O", "2i", 0.4979, 0.0403, 0.2495]], "relaxed_in": "r²SCAN+U (U = 1.7 eV on Mn and 1 eV on Cr)", "starting_structure": "a calculated one from the Alexandria database"}, "ground_state": {"method": "r²SCAN+U", "program": "our DFT code", "energy_above_hull_meV_per_atom": 10, "magnetic_order": "ferrimagnetic", "kind_of_order_is_decided_in_this_method": false}, "notes_on_the_results": {"notes": ["The remaining notes are on the crystal's structure and ground state.", "The magnetic order is undecided, since the lowest states are too close to rank with confidence.", "The ground state's Fermi level lies about 0.7 eV above a gap of about 0.4 eV, with 4 electrons between them for every 40 atoms.", "The crystal comes out as a metal with its U, which suits insulators: a U favours moments, and an order of charges or orbitals that would open a gap can be missed."]}, "run_times": {"this_property": ["Our DFT code, r²SCAN+U single point with Bader charges (40 atoms, 224 k-points, spin-polarised): 14 min on 16 vCPUs (AMD EPYC)."]}}